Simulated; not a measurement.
{"formula": "NiInCr4S8", "space_group": "F-43m", "property": "band gap", "method": {"name": "HSE06, without phonons or spin–orbit coupling", "program": "dft", "known_error": "In our tests on 44 magnetic insulators of 3d metals, HSE06 missed the measured gap, mostly an edge of absorption, by 0.7 eV on average, and was usually too wide."}, "notes": ["Whether the gap is direct is judged in the zone of the magnetic cell, which is twice as large as the crystal's primitive cell and folds its bands.", "HSE06 can open a false gap in a magnetic chalcogenide, pnictide or intermetallic compound of V, Cr, Fe, Co or Ni that is really a metal, or make a real gap far too wide: in one of our tests three times the measured one.", "HSE06 with spin–orbit coupling isn't set up here for magnets.", "Spin–orbit coupling, which is left out, may change this gap.", "The remaining notes are on the crystal's structure and ground state.", "r²SCAN's large moments can open a gap in a chalcogenide or pnictide of Fe, Co or Ni that is really a metal, as FeSe is, though a real gap may also be over twice as wide.", "r²SCAN can choose the wrong magnetic order, or give one to a crystal that really has none."], "caution": "The crystal's structure or ground state is in some doubt; see the notes after the results.", "values": {"band_gap_eV": 1.54, "gap_type": "direct", "least_direct_gap_eV": 1.54, "band_gap_with_spin_orbit_eV": null}, "structure": {"cell": {"a": 10.04}, "sites": [["Ni", "4a", 0, 0, 0], ["In", "4c", 0.25, 0.25, 0.25], ["Cr", "16e", 0.6307, 0.6307, 0.6307], ["S", "16e", 0.3898, 0.3898, 0.3898], ["S", "16e", 0.8694, 0.8694, 0.8694]], "relaxed_in": "r²SCAN", "starting_structure": "a calculated one, made by putting other elements into a structure from the Materials Project or the Crystallography Open Database and relaxing it with the learned potential PET-OMat"}, "ground_state": {"method": "r²SCAN", "program": "dft", "energy_above_hull_meV_per_atom": 0, "band_gap_eV": 0.74, "magnetic_order": "antiferromagnetic"}, "notes_on_the_results": {"notes": ["The remaining notes are on the crystal's structure and ground state.", "In its magnetic order, a distortion strains the crystal by up to 2.1% and shifts atoms by up to 0.08 Å, which is averaged out in the structure that is given."]}, "run_times": {"this_property": ["HSE06 single point with band energies (28 atoms, 3×3×3 k-mesh, bands at 7 k-points, spin-polarised): 1.7 min on 32 vCPUs (AMD EPYC)."]}}